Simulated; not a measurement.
{"series": "X–H + H in a bond of the channel → bare X + H₂, in a cell of charge +1 (X is the site's own atom), at the dangling bond that H106 leaves in a stack of SiO₂ on Si(001) (model 3), and in stacks of the same bonding, by the channel's share of Ge", "what_changes": "the channel's share of Ge", "about": "These values are gathered from the members' own records, and the series may have further members that aren't given here. A pair of members is compared in the methods that have both. The methods disagree on it if two put it in opposite orders, each by more than any stated margin, and it's otherwise too close to tell if one is within that margin. Signs are counted likewise. A percentage is null where the mean size is within the margin. Agreement between methods doesn't show that they're right.", "quantities": [{"quantity": "the barrier from the start, in eV", "methods_and_checks": [{"for": ["25%: a dangling bond on Si, backed by two Si and one Ge (a centre of the Pb family), with Si₀.₇₅Ge₀.₂₅"], "about": "Plane-wave PAW DFT, with waves that fade out about a cutoff of 510 eV and end at 561, the one k-point (¼, ¼, ¼) and 0.01 eV of Gaussian smearing. A learned potential proposed each route, and r²SCAN and HSE06 each relaxed its ends and its elastic band, unless a member's note says otherwise. The other hybrids are single points on HSE06's path, and the other functionals on r²SCAN's. Each member has its own lowest route, so the partner atoms can differ, as well as what the series changes. A route has a start and an end. Each is this route's own local minimum, with the reactants or the products side by side, and their lowest form can lie well under it. A site alone was relaxed once from the clean stack's structure, with no search for lower forms. Against 10 measured activation energies of H₂'s reaction with dangling bonds and of the H's loss, with zero-point terms, HSE06 was 0.35 eV off on average (16% of their size). That missed our marks, but beat predicting no change between like cases. The others' mean misses were: HISS 0.36 eV (17%), r²SCAN 0.39 eV (18%). At the Si and Ge of a channel, its barriers counted from H₂ in the gas were on average 0.33 eV too low (21%), and its energies to free an H atom 0.48 eV too high (18%). Some of the measured barriers count from H₂ dissolved in the oxide, which could move that first error by 0.1 eV (6%) either way. Those are all in Si, SiGe, SiC or SiO₂, and no other material's, passivant's or step's energy was checked. On SiO₂ on strained Si₀.₇₅Ge₀.₂₅(001): The disorder of so small a cell leaves a built-in field of about 0.5 V/nm in the film, in HSE06, which shifts its levels with depth. The alloy's order has two planes of pure Si and two of half Ge in turn, which a trend with depth will follow. The three planes beside interface 2 have no Ge."}, {"for": ["50%: a dangling bond on Si, backed by two Si and one Ge (a centre of the Pb family), with Si₀.₅Ge₀.₅"], "about": "Plane-wave PAW DFT, with waves that fade out about a cutoff of 510 eV and end at 561, the one k-point (¼, ¼, ¼) and 0.01 eV of Gaussian smearing. A learned potential proposed each route, and r²SCAN and HSE06 each relaxed its ends and its elastic band, unless a member's note says otherwise. The other hybrids are single points on HSE06's path, and the other functionals on r²SCAN's. Each member has its own lowest route, so the partner atoms can differ, as well as what the series changes. A route has a start and an end. Each is this route's own local minimum, with the reactants or the products side by side, and their lowest form can lie well under it. A site alone was relaxed once from the clean stack's structure, with no search for lower forms. Against 10 measured activation energies of H₂'s reaction with dangling bonds and of the H's loss, with zero-point terms, HSE06 was 0.35 eV off on average (16% of their size). That missed our marks, but beat predicting no change between like cases. The others' mean misses were: HISS 0.36 eV (17%), r²SCAN 0.39 eV (18%). At the Si and Ge of a channel, its barriers counted from H₂ in the gas were on average 0.33 eV too low (21%), and its energies to free an H atom 0.48 eV too high (18%). Some of the measured barriers count from H₂ dissolved in the oxide, which could move that first error by 0.1 eV (6%) either way. Those are all in Si, SiGe, SiC or SiO₂, and no other material's, passivant's or step's energy was checked. For SiO₂ on strained Si₀.₅Ge₀.₅(001), the HSE06 barrier for electrons from Si₀.₅Ge₀.₅ into amorphous SiO₂, as a mean over its interfaces, is 0.70 eV (23%) under one laboratory's measurement. On SiO₂ on strained Si₀.₅Ge₀.₅(001): The disorder of so small a cell leaves a built-in field of about 0.5 V/nm in the film, in HSE06, which shifts its levels with depth."}], "members": [{"member": "25%: a dangling bond on Si, backed by two Si and one Ge (a centre of the Pb family), with Si₀.₇₅Ge₀.₂₅", "note": "In r²SCAN another route's start, with the reactants placed otherwise, lies 0.32 eV under this one's, so the barrier from there is that much higher.", "HSE06": 0.9, "HISS": 1.03, "r²SCAN": 0.9}, {"member": "50%: a dangling bond on Si, backed by two Si and one Ge (a centre of the Pb family), with Si₀.₅Ge₀.₅", "HSE06": 1.34, "HISS": 1.59, "r²SCAN": 1.1}], "agreement": {"margin": 0.05, "all methods": {"on_each_member's_sign": {"agree": 2, "disagree": 0}, "on_each_pair's_order": {"agree": 1, "disagree": 0}}, "HISS against HSE06": {"on_each_member's_sign": {"agree": 2, "disagree": 0}, "on_each_pair's_order": {"agree": 1, "disagree": 0}, "mean_difference": 0.19, "mean_absolute_difference_as_percent_of_the_mean_size": 17.0, "mean_absolute_difference_in_changes_between_members_as_percent_of_their_mean_size": 27.3}, "r²SCAN against HSE06": {"on_each_member's_sign": {"agree": 2, "disagree": 0}, "on_each_pair's_order": {"agree": 1, "disagree": 0}, "mean_difference": -0.12, "mean_absolute_difference_as_percent_of_the_mean_size": 10.7, "mean_absolute_difference_in_changes_between_members_as_percent_of_their_mean_size": 54.5}}}, {"quantity": "the reverse barrier, in eV", "methods_and_checks": [{"for": ["25%: a dangling bond on Si, backed by two Si and one Ge (a centre of the Pb family), with Si₀.₇₅Ge₀.₂₅"], "about": "Plane-wave PAW DFT, with waves that fade out about a cutoff of 510 eV and end at 561, the one k-point (¼, ¼, ¼) and 0.01 eV of Gaussian smearing. A learned potential proposed each route, and r²SCAN and HSE06 each relaxed its ends and its elastic band, unless a member's note says otherwise. The other hybrids are single points on HSE06's path, and the other functionals on r²SCAN's. Each member has its own lowest route, so the partner atoms can differ, as well as what the series changes. A route has a start and an end. Each is this route's own local minimum, with the reactants or the products side by side, and their lowest form can lie well under it. A site alone was relaxed once from the clean stack's structure, with no search for lower forms. Against 10 measured activation energies of H₂'s reaction with dangling bonds and of the H's loss, with zero-point terms, HSE06 was 0.35 eV off on average (16% of their size). That missed our marks, but beat predicting no change between like cases. The others' mean misses were: HISS 0.36 eV (17%), r²SCAN 0.39 eV (18%). At the Si and Ge of a channel, its barriers counted from H₂ in the gas were on average 0.33 eV too low (21%), and its energies to free an H atom 0.48 eV too high (18%). Some of the measured barriers count from H₂ dissolved in the oxide, which could move that first error by 0.1 eV (6%) either way. Those are all in Si, SiGe, SiC or SiO₂, and no other material's, passivant's or step's energy was checked. On SiO₂ on strained Si₀.₇₅Ge₀.₂₅(001): The disorder of so small a cell leaves a built-in field of about 0.5 V/nm in the film, in HSE06, which shifts its levels with depth. The alloy's order has two planes of pure Si and two of half Ge in turn, which a trend with depth will follow. The three planes beside interface 2 have no Ge."}, {"for": ["50%: a dangling bond on Si, backed by two Si and one Ge (a centre of the Pb family), with Si₀.₅Ge₀.₅"], "about": "Plane-wave PAW DFT, with waves that fade out about a cutoff of 510 eV and end at 561, the one k-point (¼, ¼, ¼) and 0.01 eV of Gaussian smearing. A learned potential proposed each route, and r²SCAN and HSE06 each relaxed its ends and its elastic band, unless a member's note says otherwise. The other hybrids are single points on HSE06's path, and the other functionals on r²SCAN's. Each member has its own lowest route, so the partner atoms can differ, as well as what the series changes. A route has a start and an end. Each is this route's own local minimum, with the reactants or the products side by side, and their lowest form can lie well under it. A site alone was relaxed once from the clean stack's structure, with no search for lower forms. Against 10 measured activation energies of H₂'s reaction with dangling bonds and of the H's loss, with zero-point terms, HSE06 was 0.35 eV off on average (16% of their size). That missed our marks, but beat predicting no change between like cases. The others' mean misses were: HISS 0.36 eV (17%), r²SCAN 0.39 eV (18%). At the Si and Ge of a channel, its barriers counted from H₂ in the gas were on average 0.33 eV too low (21%), and its energies to free an H atom 0.48 eV too high (18%). Some of the measured barriers count from H₂ dissolved in the oxide, which could move that first error by 0.1 eV (6%) either way. Those are all in Si, SiGe, SiC or SiO₂, and no other material's, passivant's or step's energy was checked. For SiO₂ on strained Si₀.₅Ge₀.₅(001), the HSE06 barrier for electrons from Si₀.₅Ge₀.₅ into amorphous SiO₂, as a mean over its interfaces, is 0.70 eV (23%) under one laboratory's measurement. On SiO₂ on strained Si₀.₅Ge₀.₅(001): The disorder of so small a cell leaves a built-in field of about 0.5 V/nm in the film, in HSE06, which shifts its levels with depth."}], "members": [{"member": "25%: a dangling bond on Si, backed by two Si and one Ge (a centre of the Pb family), with Si₀.₇₅Ge₀.₂₅", "note": "In r²SCAN another route's start, with the reactants placed otherwise, lies 0.32 eV under this one's, so the barrier from there is that much higher.", "HSE06": 0.61, "HISS": 0.62, "r²SCAN": 0.78}, {"member": "50%: a dangling bond on Si, backed by two Si and one Ge (a centre of the Pb family), with Si₀.₅Ge₀.₅", "HSE06": 0.75, "HISS": 0.85}], "agreement": {"margin": 0.05, "all methods": {"on_each_member's_sign": {"agree": 2, "disagree": 0}, "on_each_pair's_order": {"agree": 1, "disagree": 0}}, "HISS against HSE06": {"on_each_member's_sign": {"agree": 2, "disagree": 0}, "on_each_pair's_order": {"agree": 1, "disagree": 0}, "mean_difference": 0.055, "mean_absolute_difference_as_percent_of_the_mean_size": 8.1, "mean_absolute_difference_in_changes_between_members_as_percent_of_their_mean_size": 64.3}}}, {"quantity": "the reaction energy, in eV", "methods_and_checks": [{"for": ["25%: a dangling bond on Si, backed by two Si and one Ge (a centre of the Pb family), with Si₀.₇₅Ge₀.₂₅"], "about": "Plane-wave PAW DFT, with waves that fade out about a cutoff of 510 eV and end at 561, the one k-point (¼, ¼, ¼) and 0.01 eV of Gaussian smearing. A learned potential proposed each route, and r²SCAN and HSE06 each relaxed its ends and its elastic band, unless a member's note says otherwise. The other hybrids are single points on HSE06's path, and the other functionals on r²SCAN's. Each member has its own lowest route, so the partner atoms can differ, as well as what the series changes. A route has a start and an end. Each is this route's own local minimum, with the reactants or the products side by side, and their lowest form can lie well under it. A site alone was relaxed once from the clean stack's structure, with no search for lower forms. Against 10 measured activation energies of H₂'s reaction with dangling bonds and of the H's loss, with zero-point terms, HSE06 was 0.35 eV off on average (16% of their size). That missed our marks, but beat predicting no change between like cases. The others' mean misses were: HISS 0.36 eV (17%), r²SCAN 0.39 eV (18%). At the Si and Ge of a channel, its barriers counted from H₂ in the gas were on average 0.33 eV too low (21%), and its energies to free an H atom 0.48 eV too high (18%). Some of the measured barriers count from H₂ dissolved in the oxide, which could move that first error by 0.1 eV (6%) either way. Those are all in Si, SiGe, SiC or SiO₂, and no other material's, passivant's or step's energy was checked. On SiO₂ on strained Si₀.₇₅Ge₀.₂₅(001): The disorder of so small a cell leaves a built-in field of about 0.5 V/nm in the film, in HSE06, which shifts its levels with depth. The alloy's order has two planes of pure Si and two of half Ge in turn, which a trend with depth will follow. The three planes beside interface 2 have no Ge."}, {"for": ["50%: a dangling bond on Si, backed by two Si and one Ge (a centre of the Pb family), with Si₀.₅Ge₀.₅"], "about": "Plane-wave PAW DFT, with waves that fade out about a cutoff of 510 eV and end at 561, the one k-point (¼, ¼, ¼) and 0.01 eV of Gaussian smearing. A learned potential proposed each route, and r²SCAN and HSE06 each relaxed its ends and its elastic band, unless a member's note says otherwise. The other hybrids are single points on HSE06's path, and the other functionals on r²SCAN's. Each member has its own lowest route, so the partner atoms can differ, as well as what the series changes. A route has a start and an end. Each is this route's own local minimum, with the reactants or the products side by side, and their lowest form can lie well under it. A site alone was relaxed once from the clean stack's structure, with no search for lower forms. Against 10 measured activation energies of H₂'s reaction with dangling bonds and of the H's loss, with zero-point terms, HSE06 was 0.35 eV off on average (16% of their size). That missed our marks, but beat predicting no change between like cases. The others' mean misses were: HISS 0.36 eV (17%), r²SCAN 0.39 eV (18%). At the Si and Ge of a channel, its barriers counted from H₂ in the gas were on average 0.33 eV too low (21%), and its energies to free an H atom 0.48 eV too high (18%). Some of the measured barriers count from H₂ dissolved in the oxide, which could move that first error by 0.1 eV (6%) either way. Those are all in Si, SiGe, SiC or SiO₂, and no other material's, passivant's or step's energy was checked. For SiO₂ on strained Si₀.₅Ge₀.₅(001), the HSE06 barrier for electrons from Si₀.₅Ge₀.₅ into amorphous SiO₂, as a mean over its interfaces, is 0.70 eV (23%) under one laboratory's measurement. On SiO₂ on strained Si₀.₅Ge₀.₅(001): The disorder of so small a cell leaves a built-in field of about 0.5 V/nm in the film, in HSE06, which shifts its levels with depth."}], "members": [{"member": "25%: a dangling bond on Si, backed by two Si and one Ge (a centre of the Pb family), with Si₀.₇₅Ge₀.₂₅", "note": "In r²SCAN another route's start, with the reactants placed otherwise, lies 0.32 eV under this one's, so the barrier from there is that much higher.", "HSE06": 0.29, "HISS": 0.41, "r²SCAN": 0.12}, {"member": "50%: a dangling bond on Si, backed by two Si and one Ge (a centre of the Pb family), with Si₀.₅Ge₀.₅", "HSE06": 0.6, "HISS": 0.74}], "agreement": {"margin": 0.05, "all methods": {"on_each_member's_sign": {"agree": 2, "disagree": 0}, "on_each_pair's_order": {"agree": 1, "disagree": 0}}, "HISS against HSE06": {"on_each_member's_sign": {"agree": 2, "disagree": 0}, "on_each_pair's_order": {"agree": 1, "disagree": 0}, "mean_difference": 0.13, "mean_absolute_difference_as_percent_of_the_mean_size": 29.2, "mean_absolute_difference_in_changes_between_members_as_percent_of_their_mean_size": 6.5}}}]}